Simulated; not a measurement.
{"subject": "Segregation of As to the coincidence interface of Mo(001) with TiN(001)", "series": ["Guests at the coincidence interface of Mo(001) with TiN(001), in which the guest changes", "As at the interfaces of Mo (bcc), in which the other material or the faces that meet changes"], "method": "Plane-wave PAW r²SCAN, at a cutoff of 510 eV, with no spin–orbit coupling, zero-point energy or entropy. The periodic cell has 146 sites and one guest for every 0.79 nm² of the interface, 8.9 Å from its images. Its size is fixed, and its second interface, whose atoms are held, is 15.0 Å away across the Mo. The learned potential PET-MAD proposed forms at the interface from 28 starts. r²SCAN relaxed 8 of those forms, mostly the likeliest to be lowest. The perfect crystal, in a cell of 128 sites, was searched likewise. The starts had the guest both on sites and in holes, and an atom that it replaces goes to the perfect crystal. The interface has more symmetry than the whole cell, so some of the forms that were relaxed may be near copies. Only the lowest of any that match is listed. A guest beside a vacancy wasn't tried, and a large one may lie lower there. Nor was it tried on the sites of the TiN or inside that, where it may lie lower. Relaxations ran to 0.015 eV/Å, looser than the program's default, on 5 k-points with a Gaussian smearing of 0.25 eV. Each energy is a single point on 33 k-points, at a smearing of 0.15 eV, with a search for lower electronic states, extrapolated to no smearing. In those the program solves a few k-points and interpolates to the rest, which isn't its default, and the search's trials take a coarser mesh. The other cells' meshes are about as dense. The other methods are such single points on r²SCAN's lowest structures, scaled to their own volume of Mo: PBEsol (480 eV, lengths × 0.9932) and RPBE (480 eV, lengths × 1.008). Neighbours are an element's atoms up to 1.25 times as far as its nearest. A segregation energy is a form's energy less that of the guest's lowest form in the perfect crystal, so a negative one means that the interface binds it. Whether the guest would dissolve or precipitate isn't tested.", "known_errors": "In our tests on 6 cases at interfaces, twice the area moved the lowest segregation energy by 0.04 eV on average (8% of the mean size, and at most 0.11 eV), and the change in the work of separation by 0.07 eV on average (8% of the mean size, and at most 0.18 eV). Harder searches on other potentials found a form over 0.05 eV lower, in the bulk or at the interface, in none of 20 random cases, and on the faces in 4 of 20. None of those tests had a compound wire or SiO2. ", "lab_check": "Too few measurements could be compared to pass or fail our segregation energies at interfaces. Against the only one, a loosely measured enthalpy at Al's interface with Al₂O₃, r²SCAN bound the guest too weakly, by 57% of the measured size.", "clean_interface": {"method": "r²SCAN", "surface_cells_of_wire_and_partner": [8, 9], "angle_between_their_shortest_lattice_vectors_deg": 45.0, "wire_strain_percent": 0, "partner_principal_strains_percent": [-0.7, -0.7], "wire_thickness_A": 15.0, "partner_thickness_A": 8.7, "wire_atoms_in_a_full_layer": 8, "wire_atoms_added_at_the_interface": 2, "wires_outer_layers": [{"atoms": 10, "spacing_from_the_partners_first_layer_A": 2.23}], "pairs_across_the_interface": {"Mo-N": {"shortest_A": 2.03, "within_2.7_A": {"pairs_per_nm2": 11.3, "mean_A": 2.19}}, "Mo-Ti": {"shortest_A": 2.56, "within_3.77_A": {"pairs_per_nm2": 46.6, "mean_A": 3.04}}}, "work_of_separation_J_m2": 2.38, "parted_face": "The faces keep the interface's own arrangement or number of atoms, so they aren't both perfect.", "work_of_adhesion_against_a_perfect_face_J_m2": 2.26, "work_of_parting_one_layer_within_the_wire_J_m2": 4.89, "found_by": "learned potentials' searches over translations and the number of the wire's atoms, with the lowest forms relaxed in r²SCAN. The orientation and termination were chosen, and the interface was kept sharp."}, "in_the_perfect_crystal": [{"form": "in place of Mo", "r²SCAN": {"site_without_the_guest": {"neighbours": "14 Mo at a mean 2.91 Å", "Voronoi_volume_A3": 15.6}, "guest_to_neighbours_A": {"Mo": [2.75, 2.75, 2.75, 2.75, 2.75, 2.75, 2.75, 2.75, 3.14, 3.14, 3.14, 3.14, 3.14, 3.14]}, "guest_Voronoi_volume_A3": 15.9, "largest_move_of_the_host_A": 0.02, "guest_Bader_charge_e": -0.84}}], "at_the_interface": [{"form": "in place of Mo, 1.8 Å from the plane", "r²SCAN": {"site_without_the_guest": {"neighbours": "1 Ti at a mean 2.56 Å, 9 Mo at a mean 2.73 Å and 4 N at a mean 3.54 Å", "Voronoi_volume_A3": 15.3}, "guest_to_neighbours_A": {"Ti": [2.63], "Mo": [2.65, 2.65, 2.65, 2.66, 2.77, 2.77, 2.77, 2.78, 2.78], "N": [3.48, 3.48, 3.5, 3.5]}, "guest_Voronoi_volume_A3": 15.2, "largest_move_of_the_host_A": 0.15, "guest_Bader_charge_e": -1.13, "segregation_energy_eV": -2.22}}, {"form": "in place of Mo, 1.6 Å from the plane", "r²SCAN": {"site_without_the_guest": {"neighbours": "1 N at a mean 2.32 Å, 7 Mo at a mean 2.81 Å and 4 Ti at a mean 3.15 Å", "Voronoi_volume_A3": 16.3}, "guest_off_that_site_A": 0.73, "guest_to_neighbours_A": {"Mo": [2.52, 2.52, 2.65, 2.65, 2.66, 2.66, 2.95, 3.1], "Ti": [2.79], "N": [3.11, 3.59, 3.6]}, "guest_Voronoi_volume_A3": 15.9, "largest_move_of_the_host_A": 0.18, "guest_Bader_charge_e": -0.95, "segregation_energy_eV": -1.81}}, {"form": "in place of Mo, 2.6 Å from the plane", "r²SCAN": {"site_without_the_guest": {"neighbours": "10 Mo at a mean 2.84 Å", "Voronoi_volume_A3": 16.5}, "guest_off_that_site_A": 0.74, "guest_to_neighbours_A": {"Mo": [2.53, 2.64, 2.67, 2.67, 2.7, 2.71, 2.82, 2.82, 3.02, 3.03]}, "guest_Voronoi_volume_A3": 16.2, "largest_move_of_the_host_A": 0.47, "guest_Bader_charge_e": -0.85, "segregation_energy_eV": -0.92}}, {"form": "in place of Mo, 0.8 Å from the plane (the tightest site)", "r²SCAN": {"site_without_the_guest": {"neighbours": "1 N at a mean 2.03 Å and 4 Mo at a mean 2.58 Å", "Voronoi_volume_A3": 15.1}, "guest_off_that_site_A": 0.49, "guest_to_neighbours_A": {"Mo": [2.39, 2.42, 2.61, 2.61, 2.96, 2.97], "N": [2.57], "Ti": [2.9, 2.91, 3.42, 3.42]}, "guest_Voronoi_volume_A3": 15.7, "largest_move_of_the_host_A": 0.14, "guest_Bader_charge_e": -0.81, "segregation_energy_eV": -0.57}}, {"form": "in place of Mo, 3.1 Å from the plane", "r²SCAN": {"site_without_the_guest": {"neighbours": "9 Mo at a mean 2.77 Å", "Voronoi_volume_A3": 15.9}, "guest_to_neighbours_A": {"Mo": [2.47, 2.57, 2.7, 2.71, 2.76, 2.82, 2.83, 2.84]}, "guest_Voronoi_volume_A3": 16.3, "largest_move_of_the_host_A": 0.33, "guest_Bader_charge_e": -0.86, "segregation_energy_eV": -0.56}}, {"form": "in place of Mo, 1.3 Å from the plane (the roomiest site)", "r²SCAN": {"site_without_the_guest": {"neighbours": "1 N at a mean 2.35 Å, 9 Mo at a mean 3.00 Å and 4 Ti at a mean 3.19 Å", "Voronoi_volume_A3": 17.7}, "guest_off_that_site_A": 0.41, "guest_to_neighbours_A": {"Mo": [2.54, 2.55, 2.55, 2.57, 2.99], "N": [2.9], "Ti": [3.49, 3.5, 3.53, 3.54]}, "guest_Voronoi_volume_A3": 18.6, "largest_move_of_the_host_A": 0.15, "guest_Bader_charge_e": -0.6, "segregation_energy_eV": 0.14}}], "lowest_form": {"segregation_energy_eV": {"r²SCAN": -2.22, "PBEsol": -2.05, "RPBE": -1.97}, "agreement": "The methods agree on the sign. In r²SCAN, PBEsol and RPBE the interface binds the guest. They span 0.25 eV, or 11% of the largest."}, "cohesion": {"method": "The cell is parted between its two materials by 13 Å of vacuum, with a dipole correction, and relaxed. The change in the work of separation is the guest's energy on the faces less that in its lowest form at the interface (Rice and Wang's measure), so a positive one strengthens it and a negative one embrittles it. This is ideal brittle parting, with no plasticity, and it matters only as far as the guest gathers there. r²SCAN relaxed 5 of the potential's forms on the faces. Some places that would also draw an added Mo atom out of the perfect crystal aren't counted for an added guest. The two materials stay joined at the cell's second interface.", "lab_check": "This sort missed its lab check, of the sign of a guest's effect on adhesion. With the guest in the lowest form that counted on either face, r²SCAN (in some cases r²SCAN+rVV10) had the right sign in 12 of 13 cases where it lowers a measured adhesion, and in 6 of 11 where it raises one (3 of 11 before we found values on oxides' faces unsound, and stopped counting them). With the guest kept on the wire's face those were 9 of 13 and 9 of 11. Most of the measurements are loose, and a bare face can be far more reactive than a real one.", "with_the_guest_on_the_face_of_the_wire": {"form": "in place of Mo, in the outermost plane of the face of Mo", "r²SCAN": {"site_without_the_guest": {"neighbours": "5 Mo at a mean 2.62 Å"}, "guest_to_neighbours_A": {"Mo": [2.62, 2.62, 2.62, 2.63, 2.86, 3.07]}, "largest_move_of_the_host_A": 0.1, "guest_Bader_charge_e": -0.85, "change_in_work_function_eV": 0.25, "segregation_energy_eV": -3.64}, "change_in_work_of_separation_eV_per_guest": {"r²SCAN": -1.42, "PBEsol": -1.31, "RPBE": -1.4}, "at_this_coverage": {"r²SCAN": {"J_m2": -0.29, "percent_of_the_clean_work": -12.0}}, "agreement": "The methods agree on the sign. In r²SCAN, PBEsol and RPBE it lowers the work of separation of the interface. They span 0.11 eV, or 8% of the largest."}, "with_the_guest_on_the_face_of_the_other_material": {"form": "added, 1.7 Å beyond the outermost plane of the face of TiN", "r²SCAN": {"guest_to_neighbours_A": {"N": [1.92]}, "largest_move_of_the_host_A": 0.16, "guest_Bader_charge_e": -0.34, "change_in_work_function_eV": 0.71, "segregation_energy_eV": -0.42}, "change_in_work_of_separation_eV_per_guest": {"r²SCAN": 1.8, "PBEsol": 2.0, "RPBE": 1.7}, "at_this_coverage": {"r²SCAN": {"J_m2": 0.36, "percent_of_the_clean_work": 15.3}}, "agreement": "The methods agree on the sign. In r²SCAN, PBEsol and RPBE it raises the work of this parting, which isn't the easiest. They span 0.30 eV, or 15% of the largest."}}, "structure": {"about": "The lowest form at the interface, relaxed in r²SCAN, in Å, from the guest outwards. The interface is normal to z.", "cell": [[6.301, 6.301, 0.0], [-6.301, 6.301, 0.0], [-0.391, -0.391, 23.641]], "atoms": "As 0.00 0.00 0.00; Ti 0.01 0.00 2.63; Mo -1.66 -1.67 -1.22; Mo -1.67 1.67 -1.22; Mo 1.67 1.66 -1.23; Mo 1.67 -1.67 -1.23; Mo 2.69 0.00 0.67; Mo 0.00 2.69 0.67; Mo 0.01 -2.70 0.66; Mo 0.00 0.00 -2.78; Mo -2.70 0.00 0.66; N -2.12 0.00 2.76; N 0.00 -2.12 2.76; N 0.00 2.12 2.78; N 2.12 0.00 2.78; Ti -2.06 -2.06 2.94; Ti -2.06 2.06 2.96; Ti 2.06 -2.06 2.96; Ti 2.06 2.06 2.96; Mo -3.12 0.00 -2.79; Mo 0.00 3.12 -2.79; Mo 0.00 -3.12 -2.79; Mo 3.12 0.00 -2.79; Mo -4.07 2.23 0.93; Mo -2.23 4.07 0.94; Mo -4.07 -2.23 0.93; Mo -2.23 -4.08 0.93; Mo 1.57 1.57 -4.38; Mo -1.58 1.58 -4.38; Mo 1.58 -1.58 -4.38; Mo -1.58 -1.58 -4.38; N 0.00 0.00 4.94; Ti 0.00 4.26 2.92; Ti -4.26 0.00 2.92; Ti 4.26 0.00 2.92; Ti 0.00 -4.26 2.92; Mo -1.46 4.84 -1.31; Mo -4.84 1.46 -1.31; Mo 1.46 4.84 -1.31; Mo 4.85 1.46 -1.31; Mo 3.15 3.15 -2.77; Mo -3.15 3.15 -2.77; Ti -2.08 0.00 4.97; Ti 0.00 -2.08 4.97; Ti 0.00 2.08 5.00; Ti 2.08 0.00 5.00; N -2.10 -4.20 2.97; N -4.20 -2.10 2.97; N -4.20 2.10 2.97; N -2.10 4.20 2.98; N -2.10 -2.10 4.99; N -2.10 2.10 5.01; N 2.11 -2.10 5.02; N 2.10 2.10 5.01; Mo 0.00 0.00 -5.91; Mo -6.30 0.00 0.49; N -4.19 0.00 5.02; N 0.00 -4.19 5.02; N 4.19 0.00 5.03; N 0.00 4.19 5.03; Mo -1.58 4.72 -4.38; Mo 4.72 1.58 -4.39; Mo 1.58 4.72 -4.39; Mo -4.72 1.58 -4.40; Mo 0.00 3.14 -5.93; Mo 3.14 0.00 -5.92; Mo -3.14 0.00 -5.93; Mo 0.00 -3.14 -5.93; Ti -2.10 -4.21 4.99; Ti -4.20 -2.10 5.00; Ti -4.20 2.10 5.01; Ti -2.09 4.21 5.02; N -6.30 0.00 2.82; Mo 0.00 6.30 -2.87; Ti -0.01 -0.01 7.13; Mo -3.15 3.15 -5.93; Mo 3.15 3.15 -5.93; N -2.10 0.01 7.11; N 0.01 -2.10 7.12; N 0.00 2.10 7.12; N 2.10 0.00 7.12; Ti -2.10 -2.11 7.12; Ti 2.12 2.12 7.12; Ti -2.10 2.13 7.14; Ti 2.13 -2.10 7.14; Mo 1.58 1.57 -7.54; Mo -1.58 1.57 -7.54; Mo 1.57 -1.58 -7.54; Mo -1.57 -1.58 -7.56; Ti -6.30 0.00 5.06; Ti -0.02 -4.18 7.14; Ti -4.18 -0.02 7.14; Ti -0.02 4.20 7.18; Ti 4.20 -0.02 7.18; N -4.20 2.10 7.13; N -4.21 -2.10 7.15; N -2.10 -4.21 7.15; N -2.10 4.21 7.17; Mo 6.30 0.00 -5.95; Mo -1.58 4.72 -7.49; Mo 1.58 4.72 -7.54; Mo 4.73 1.58 -7.53; Mo -4.72 1.57 -7.54; Mo -0.01 -0.01 -9.08; N -0.01 -0.01 9.29; Ti 0.05 2.04 9.19; Ti 2.04 0.05 9.19; Ti -2.09 0.02 9.21; Ti 0.02 -2.09 9.21; N -6.30 0.00 7.13; N -2.09 -2.09 9.09; Mo 3.14 0.01 -9.07; Mo 0.01 3.13 -9.07; Mo -3.14 0.00 -9.09; Mo 0.00 -3.14 -9.09; N 2.13 2.13 9.28; N -2.12 2.12 9.30; N 2.12 -2.12 9.30; Mo -3.16 3.14 -9.08; Mo 3.16 3.16 -9.08; N -4.16 -0.01 9.29; N -0.01 -4.16 9.29; N -0.03 4.19 9.40; N 4.19 -0.03 9.40; Ti -4.24 2.06 9.20; Ti -2.09 4.21 9.29; Ti -4.25 -2.09 9.29; Ti -2.09 -4.25 9.29; Mo 1.57 1.57 -10.71; Mo -1.57 1.56 -10.72; Mo 1.56 -1.57 -10.72; Mo -1.58 -1.58 -10.76; Mo 0.01 6.31 -9.07; Ti -6.23 0.07 9.16; Mo -0.33 -0.33 11.45; Mo -1.58 4.72 -10.53; Mo 4.73 1.60 -10.68; Mo 1.60 4.73 -10.68; Mo -4.73 1.58 -10.71; Mo -0.49 2.99 11.49; Mo 2.99 -0.50 11.49; Mo -3.65 -0.35 11.44; Mo -0.35 -3.65 11.44; Mo 2.66 2.66 11.43; Mo -3.38 2.92 11.45; Mo -0.57 5.73 11.52"}, "run_times": ["relaxations with the learned potential PET-MAD, which propose the guest's sites, 3 runs (128 to 146 atoms): 108 to 223 s each on 16 vCPUs (AMD EPYC).", "r²SCAN relaxation, 16 runs (128 to 147 atoms): 151 to 3,377 s each on 8 vCPUs (AMD EPYC, AMD EPYC 9755, Intel Xeon).", "r²SCAN single point, with a search for lower electronic states, in the DFT code, 3 runs (128 to 146 atoms): 35 to 78 s each on one H200.", "r²SCAN single point, with a search for lower electronic states, in the DFT code, 8 runs (128 to 146 atoms): 710 to 2,544 s each on 16 vCPUs (AMD EPYC, Intel Xeon, Intel Xeon 6975P-C).", "PBEsol stresses of the perfect crystal, for its lattice, in the DFT code (1 atoms): 5 s on 16 vCPUs (AMD EPYC).", "PBEsol single point, with a search for lower electronic states, in the DFT code, 2 runs (128 atoms): 269 to 385 s each on 16 vCPUs (AMD EPYC, Intel Xeon).", "RPBE stresses of the perfect crystal, for its lattice, in the DFT code (1 atoms): 4 s on 16 vCPUs (AMD EPYC).", "RPBE single point, with a search for lower electronic states, in the DFT code, 2 runs (128 atoms): 164 to 287 s each on 16 vCPUs (AMD EPYC).", "PBEsol single point, with a search for lower electronic states, in the DFT code, 6 runs (146 to 147 atoms): 28 to 41 s each on one H100.", "RPBE single point, with a search for lower electronic states, in the DFT code, 4 runs (146 to 147 atoms): 35 to 38 s each on one H100.", "RPBE single point, with a search for lower electronic states, in the DFT code, 2 runs (146 atoms): 24 to 34 s each on one H200.", "r²SCAN relaxation (146 atoms): 21 s on one H200.", "r²SCAN relaxation, 6 runs (146 to 147 atoms): 20 to 29 s each on one H100.", "r²SCAN single point, with a search for lower electronic states, in the DFT code, 3 runs (146 to 147 atoms): 80 to 84 s each on one H100."]}